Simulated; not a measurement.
{"title": "Selective deposition: a molecule's loss from a full layer of BuPO₃H₂ [butylphosphonic acid] on bare Pt(111), by H₂ [hydrogen]", "notation": "A star marks what is bound to the surface. Where an atom or a bond is called the face's, it may be the layer's.", "scope": "Only a few sorts of loss were searched, and “the by-product” is whatever leaves the layer. The co-reactant has to react within the layer. Any that splits elsewhere on the metal and diffuses in is left out. No other isomer of what leaves was searched.", "series": [{"series": "Selective deposition: a molecule's loss from a layer of BuPO₃H₂ [butylphosphonic acid] on each surface, by H₂ [hydrogen]", "what_changes": "the surface"}, {"series": "Selective deposition: a molecule's loss from a layer of each inhibitor on bare Pt(111), by H₂ [hydrogen]", "what_changes": "the inhibitor"}, {"series": "Selective deposition: a molecule's loss from a layer of BuPO₃H₂ [butylphosphonic acid] on bare Pt(111), by each co-reactant", "what_changes": "the co-reactant"}], "method": {"slab": "The slab was cut from the bulk crystal, with 4 atomic layers. The lowest 2 are held at the bulk's places. Its pattern was then repeated in a wider cell. It carries a layer of PC₄H₁₀O₃ from BuPO₃H₂, held by C–Pt bonds (BuPO₃H₂ → PC₄H₁₀O₃* + ½ H₂), with 8 in the cell, or 4.8 per nm². Learned potentials proposed that packing, and it's full by our own criterion. For each sort of loss up to three molecules were tried, from the half that the potential finds better held (or the nearest pairs, for a disulfide), and the easiest is given. A weaker one may go sooner, and the last ones later. For this record DFT relaxed all but the 50 held atoms of the slab's 244 (Pt₁₀₀P₈C₃₂H₈₀O₂₄), in a periodic cell of 13.88 by 13.88 Å at 120° (1.67 nm²) that is 30 Å high.", "dft": "Plane-wave PAW DFT, with a cutoff of 570 eV (around which the plane waves fade out), a 2×2 mesh of k-points shifted from Γ by 0.5 and 0.5 of a step, Gaussian smearing of 0.2 eV and a dipole correction. Each gas is one molecule in a box, at the same cutoff. Structures were converged on r²SCAN+rVV10's own forces, to 0.03 eV/Å unless a doubt says otherwise, by our optimiser, in which a learned potential only chooses the next point. Each energy is then a single point with a search for lower electronic states, magnetic ones included. The values in optB88-vdW, rev-vdW-DF2 and RPBE are such single points on r²SCAN+rVV10's structures, and not those methods' own minima or saddles. RPBE has no dispersion term, so can put a state that dispersion binds, as it does a large adsorbed molecule, far too high.", "search_for_poses": "The bound state is the lowest unreacted one that the searches for reactions met, so only places near the reacting sites were tried.", "search_for_reactions": "The sorts of reaction were chosen by rule, from the molecule's groups and the face's sites. Each was searched with the potential PET-MAD (PET-MAD-S 1.6, learned from r²SCAN without spin), with D3(BJ) added, from many docked starts at a few sites of each kind, by climbing from half-made bonds and by driving them. DFT followed the likeliest paths of the likeliest sorts, going by their tops and by how firmly their products are held. A product is its own path's, and a lower one may lie at another site. A saddle has a negative curvature in DFT, and was followed down on both sides. No barrier was searched for between the gas, the bound state and a path's own start. A lower path, or another reaction altogether, may exist.", "warnings": "The optimiser's points go through the program's interface for dynamics, which can warn of a trajectory's energy whenever the search jumps to an unrelated structure. A real change of electronic state at a given structure shows against its single point, and is then listed as a doubt.", "states": "All of these are r²SCAN+rVV10's, unless a key names another method. An atom's number is its place in the cell, and a bonded neighbour is any atom within about 1.3 times the sum of the covalent radii, which at a saddle can be a mere contact. Energies count from the surface before the step, with any arriving gas far away. An imaginary wavenumber is from DFT's curvature along a direction that the optimiser's model gave, so its size is a lower limit. Where a molecule has no bound empty level, its LUMO is a state of its box. The dipole is the whole cell's, and is positive where its positive end is on top. Lists of vibrations hold the other atoms still, and so can give a smaller imaginary one. Positions are those of the molecule and the atoms that hold it, with the vacuum along +z."}, "known_errors": ["This method's transition states missed our check against measurements: r²SCAN+rVV10 put 18 of 19, mostly of small molecules on silicon and metals, lower against the gas than experiments do, and was off by 0.38 eV on average (76% of their mean size, or 3.7 decades in a rate at 250 °C), and rev-vdW-DF2 by 0.30 eV (59%). A second check judged r²SCAN+rVV10's mean errors by pass marks that we fixed beforehand. Its measurements are mostly of small molecules, and its desorptions mostly of weakly bound ones, near 200 K. The 55 free-energy barriers to desorption from metals were 22% off, mostly too high, which passes, but is no better than guessing one value for all (rev-vdW-DF2 was 30% off, mostly too low, and misses). Without Au and Ag r²SCAN+rVV10's error is 32%, which would miss. The 31 on bare oxides and graphite were 18% off, which passes (rev-vdW-DF2 was 29% off, and misses). The 20 prefactors of desorption were 1.5 decades off, mostly too high, which only just passes, but is no better than guessing one value for all. The 16 free-energy barriers to a first reaction on metals were 26% off, mostly too low, which misses (rev-vdW-DF2 was 26% off, mostly too low, and misses). The 14 free-energy barriers to a layer's decomposition on metals were 51% off, mostly too high, which misses, and is no better than guessing one value for all (rev-vdW-DF2 was 50% off, and misses). The worst was four times too high, in a perfect layer that left its fragments no free site, and 3 more layers gave no value. The 10 chances that a precursor reacts at a collision were 4.2 decades off, too high in 8, which misses, and is no better than guessing one value for all (rev-vdW-DF2 was 4.0 decades off, too high in 8, and misses). About half of those references are our estimates from the dose that saturates a face, whereas the calculation is for its best site. The 12 chances that H₂ or CH₄ reacts at a collision with a metal were 1.6 decades off, too high in 12, which passes (rev-vdW-DF2 was 1.0 decades off, too high in 10, and passes). The 43 full layers' densities were 27% off, which misses. On metals the outcome was right for 42 of 43 molecules that react on heating, and 18 of 27 that leave whole, which misses. Another 5 of its slowest cases hadn't ended. No rate was checked for a precursor of Mo, Ru or Hf, on a native oxide, or for any precursor on a layer.", "Outside the rates, energies are electronic ones, extrapolated to no smearing, with no zero-point, thermal or entropy terms and no spin–orbit coupling. They hold for this slab and coverage, and the slab's size wasn't varied for this case.", "The layer is one small, perfect patch, and its neighbours' rearranging adds noise to every energy. A molecule beside a gap, a step or an earlier loss may go much sooner. One that has made further bonds to the face or to its neighbours, which this layer leaves out, may go much later.", "These are calculated steps on ideal slabs, and no forecast of whether or where a film grows, even where the methods agree. A rule that we built on such steps called 22 of 50 published cases of selective deposition rightly (44%), where always saying “no selectivity” gets 25."], "reactions": [{"sort": "the group's replacement by the co-reactant", "equation": "C₄H₁₀O₃P* + H₂ → BuPO₃H₂ + H*", "reacting_bonds": {"where_the_path's_search_began": "at a Pt atom bonded to nine Pt, for the first molecule that was tried", "bonds_to_form": ["H246–C155"], "bonds_to_break": ["H245–H246"], "pairs_that_the_search_drew_together": ["H245–Pt87"], "bonds_free_to_break_or_stay": ["C155–Pt82"]}, "outcome": "4 saddles were found on the path.", "doubts": ["Some of these results are doubtful; see the notes after them."], "values": [{"quantity": "energy of the highest saddle, from the reactants apart", "eV": {"optB88-vdW": 0.42, "rev-vdW-DF2": 0.38, "RPBE": 0.81}}, {"quantity": "largest rise to a saddle on the path itself, between the two states that give it in r²SCAN+rVV10", "definition": "The energy of saddle 4 less that of intermediate 3. It's the path's largest rise from a minimum to a later saddle.", "eV": {"r²SCAN+rVV10": 0.89, "optB88-vdW": 0.85, "rev-vdW-DF2": 0.8, "RPBE": 0.67}, "agreement": "The slab's 3 methods with dispersion span 0.09 eV, or 10% of r²SCAN+rVV10's value."}, {"quantity": "reaction energy with all the products on the surface, from the reactants apart", "eV": {"optB88-vdW": -0.56, "rev-vdW-DF2": -0.57, "RPBE": -0.55}}, {"quantity": "reaction energy with the by-product in the gas, from the reactants apart", "eV": {"r²SCAN+rVV10": 1.3, "optB88-vdW": 1.64, "rev-vdW-DF2": 1.21}}, {"quantity": "desorption energy of the by-product, which includes the surface's relaxation afterwards, with no barrier searched for", "eV": {"r²SCAN+rVV10": 1.99, "rev-vdW-DF2": 1.78, "RPBE": -0.44}}], "notes": ["Where two minima follow each other on the path, the saddle between them wasn't located. They can differ in conformation or in bonding."], "states": [{"state": "the path's start", "is": "a minimum", "energy_eV": 0.19, "lengths_Å": {"H246–C155": 3.21, "H245–H246": 0.75, "H245–Pt87": 4.61, "C155–Pt82": 2.06}}, {"state": "saddle 1", "is": "a saddle", "lengths_Å": {"H246–C155": 2.98, "H245–H246": 0.77, "H245–Pt87": 3.87, "C155–Pt82": 2.06}, "angles_deg": {"H245–H246–C155": 95, "Pt82–C155–H246": 84}, "imaginary_wavenumber_per_cm": 403, "bonded_neighbours_Å": {"Pt82": "C155 2.06, 9 Pt at 2.78 to 2.92", "Pt87": "9 Pt at 2.74 to 2.81", "C155": "H164 1.09, H163 1.10, C156 1.51, Pt82 2.06", "H245": "H246 0.77", "H246": "H245 0.77"}, "bader_charges_e": {"Pt82": 0.07, "Pt87": -0.05, "C155": -0.05, "H245": 0.01, "H246": 0.0}, "work_function_eV": 6.35, "dipole_e_Å": -0.48}, {"state": "intermediate 1", "is": "a minimum", "energy_eV": -0.7, "lengths_Å": {"H246–C155": 3.44, "H245–H246": 2.72, "H245–Pt87": 3.4, "C155–Pt82": 2.07}, "bonded_neighbours_Å": {"Pt82": "C155 2.07, 9 Pt at 2.75 to 2.94", "Pt87": "9 Pt at 2.73 to 2.82", "C155": "H164 1.09, H163 1.10, C156 1.51, Pt82 2.07", "H245": "Pt86 1.80, Pt76 1.83, Pt91 1.88", "H246": "Pt86 1.78, Pt100 1.81, Pt90 1.92"}, "bader_charges_e": {"Pt82": 0.07, "Pt87": -0.06, "C155": -0.05, "H245": -0.06, "H246": -0.06}, "work_function_eV": 6.39, "dipole_e_Å": -0.52, "other_bonds_since_the_reactants": "Pt76–H245, Pt86–H245, Pt86–H246, Pt90–H246, Pt91–H245 and Pt100–H246 formed"}, {"state": "intermediate 2", "is": "a minimum", "energy_eV": -0.65, "lengths_Å": {"H246–C155": 2.91, "H245–H246": 2.75, "H245–Pt87": 3.33, "C155–Pt82": 2.07}, "other_bonds_since_the_reactants": "Pt86–H245 and Pt100–H246 formed"}, {"state": "saddle 2", "is": "a saddle", "energy_eV": -0.58, "lengths_Å": {"H246–C155": 2.63, "H245–H246": 3.02, "H245–Pt87": 3.34, "C155–Pt82": 2.07}, "angles_deg": {"H245–H246–C155": 65, "Pt82–C155–H246": 60}, "imaginary_wavenumber_per_cm": 394, "bonded_neighbours_Å": {"Pt82": "C155 2.07, 9 Pt at 2.73 to 2.96", "Pt87": "9 Pt at 2.74 to 2.81", "C155": "H164 1.09, H163 1.10, C156 1.51, Pt82 2.07", "H245": "Pt86 1.54", "H246": "Pt100 1.57"}, "bader_charges_e": {"Pt87": -0.04, "C155": -0.05, "H245": 0.0, "H246": 0.0}, "work_function_eV": 6.4, "dipole_e_Å": -0.52, "other_bonds_since_the_reactants": "Pt86–H245 and Pt100–H246 formed"}, {"state": "intermediate 3", "is": "a minimum", "energy_eV": -0.76, "lengths_Å": {"H246–C155": 2.56, "H245–H246": 3.41, "H245–Pt87": 3.34, "C155–Pt82": 2.07}, "bonded_neighbours_Å": {"Pt82": "H246 1.88, C155 2.07, 9 Pt at 2.73 to 2.97", "Pt87": "9 Pt at 2.73 to 2.81", "C155": "H164 1.09, H163 1.09, C156 1.51, Pt82 2.07", "H245": "Pt86 1.54", "H246": "Pt99 1.80, Pt100 1.82, Pt82 1.88"}, "bader_charges_e": {"Pt82": 0.12, "Pt87": -0.05, "C155": -0.05, "H245": 0.0, "H246": -0.06}, "work_function_eV": 6.39, "dipole_e_Å": -0.51, "other_bonds_since_the_reactants": "Pt82–H246, Pt86–H245, Pt99–H246 and Pt100–H246 formed"}, {"state": "saddle 3", "is": "a saddle", "energy_eV": -0.49, "lengths_Å": {"H246–C155": 2.67, "H245–H246": 2.66, "H245–Pt87": 2.67, "C155–Pt82": 2.08}, "angles_deg": {"H245–H246–C155": 53, "Pt82–C155–H246": 45}, "imaginary_wavenumber_per_cm": 498, "bonded_neighbours_Å": {"Pt82": "H246 1.88, C155 2.08, 9 Pt at 2.73 to 3.08", "Pt87": "9 Pt at 2.72 to 2.85", "C155": "H164 1.09, H163 1.10, C156 1.51, Pt82 2.08", "H245": "Pt86 1.58", "H246": "Pt99 1.81, Pt100 1.82, Pt82 1.88"}, "bader_charges_e": {"Pt82": 0.14, "Pt87": -0.04, "C155": -0.04, "H245": 0.01, "H246": -0.07}, "work_function_eV": 6.38, "dipole_e_Å": -0.51, "other_bonds_since_the_reactants": "Pt86–H245, Pt99–H246 and Pt100–H246 formed"}, {"state": "intermediate 4", "is": "a minimum", "energy_eV": -0.62, "lengths_Å": {"H246–C155": 2.59, "H245–H246": 3.0, "H245–Pt87": 1.83, "C155–Pt82": 2.08}, "other_bonds_since_the_reactants": "Pt82–H245, Pt82–H246, Pt86–H245, Pt99–H246 and Pt100–H246 formed"}, {"state": "saddle 4", "is": "a saddle", "energy_eV": 0.13, "lengths_Å": {"H246–C155": 1.51, "H245–H246": 2.86, "H245–Pt87": 1.74, "C155–Pt82": 2.25}, "angles_deg": {"H245–H246–C155": 68, "Pt82–C155–H246": 47}, "imaginary_wavenumber_per_cm": 957, "bonded_neighbours_Å": {"Pt82": "H246 1.64, C155 2.25, 9 Pt at 2.79 to 2.90", "Pt87": "H245 1.74, 9 Pt at 2.75 to 2.86", "C155": "H163 1.09, H164 1.10, C156 1.51, Pt82 2.25", "H245": "Pt86 1.70, Pt87 1.74", "H246": "Pt82 1.64"}, "bader_charges_e": {"Pt82": 0.06, "Pt87": -0.05, "C155": -0.12, "H245": -0.02, "H246": 0.08}, "work_function_eV": 6.32, "dipole_e_Å": -0.45, "other_bonds_since_the_reactants": "Pt86–H245 formed"}, {"state": "the path's end", "is": "a minimum", "lengths_Å": {"H246–C155": 1.09, "H245–H246": 2.59, "H245–Pt87": 1.84, "C155–Pt82": 3.38}, "bonded_neighbours_Å": {"Pt82": "H245 1.84, 9 Pt at 2.73 to 2.87", "Pt87": "H245 1.84, 9 Pt at 2.75 to 2.87", "C155": "H163 1.09, H164 1.09, H246 1.09, C156 1.52", "H245": "Pt86 1.83, Pt82 1.84, Pt87 1.84", "H246": "C155 1.09"}, "bader_charges_e": {"Pt82": -0.02, "Pt87": -0.03, "C155": 0.01, "H245": -0.07, "H246": -0.01}, "work_function_eV": 6.4, "dipole_e_Å": -0.54, "other_bonds_since_the_reactants": "Pt82–H245 and Pt86–H245 formed"}, {"state": "the surface after the step", "is": "a minimum", "lengths_Å": {"H245–Pt87": 1.91}, "bonded_neighbours_Å": {"Pt82": "H245 1.79, 9 Pt at 2.73 to 2.86", "Pt87": "H245 1.91, 9 Pt at 2.75 to 2.86", "H245": "Pt82 1.79, Pt86 1.85, Pt87 1.91"}, "bader_charges_e": {"Pt82": -0.04, "Pt87": -0.02, "H245": -0.07}, "work_function_eV": 6.29, "dipole_e_Å": -0.43, "other_bonds_since_the_reactants": "Pt82–H245, Pt86–H245 and O124–H154 formed, and O144–H154 parted"}, {"state": "the leaving gas", "is": "a molecule of PC₄H₁₁O₃", "lengths_Å": {"H246–C155": 1.09}, "bonded_neighbours_Å": {"C155": "H246 1.09, H163 1.09, H164 1.09, C156 1.52", "H246": "C155 1.09"}, "bader_charges_e": {"C155": 0.05, "H246": -0.01}, "homo_lumo_gap_eV": {"r²SCAN+rVV10": 6.66}}], "vibrations_at_its_top": {"method": "r²SCAN+rVV10, harmonic, with imaginary wavenumbers written as negative", "moving_atoms": "C4H15O5P", "zero_point_energy_less_the_reactants_eV": 0.07, "wavenumbers_per_cm": [3947, 3599, 3572, 3373, 3072, 3066, 3034, 3011, 3008, 2993, 2988, 2933, 2851, 2661, 1483, 1452, 1435, 1433, 1356, 1327, 1293, 1281, 1242, 1224, 1220, 1198, 1148, 1141, 1104, 1080, 1070, 1050, 1039, 1013, 1006, 998, 966, 911, 894, 862, 840, 825, 767, 742, 734, 693, 617, 608, 573, 567, 537, 518, 507, 451, 417, 400, 367, 347, 326, 321, 296, 288, 252, 231, 180, 162, 152, 145, 138, 118, 105, 94, 80, 64, -411]}, "positions_Å": {"saddle 1": "Pt82 -2.78 11.24 12.98; Pt87 0.02 11.24 12.77; C155 -2.63 11.30 15.03; C156 -3.65 12.12 15.78; C157 -3.18 12.32 17.22; C158 -4.21 13.01 18.11; P159 -3.50 13.55 19.67; O160 -2.46 14.60 19.46; O161 -4.65 13.88 20.66; O162 -2.78 12.27 20.30; H163 -1.62 11.69 15.22; H164 -2.66 10.26 15.38; H165 -4.63 11.64 15.76; H166 -3.78 13.11 15.31; H167 -2.92 11.35 17.66; H168 -2.26 12.92 17.21; H169 -4.60 13.91 17.63; H170 -5.07 12.36 18.32; H171 -5.35 14.52 20.32; H172 -3.34 11.49 20.41; H245 -1.24 8.50 15.19; H246 -1.87 8.43 14.76", "the surface after the step": "Pt82 -2.82 11.24 12.82; Pt86 -1.39 8.77 12.81; Pt87 0.04 11.24 12.80; H245 -1.46 10.42 13.65"}, "notes_on_the_results": {"doubts": ["By the surface after the step, O124–H154 formed, and O144–H154 parted too. The energies include that.", "At saddle 1 none of the step's own bonds is clearly forming or breaking: each is either well beyond a bond's length or little changed by the unstable mode, in which H245 moves most. So it's either a very loose saddle or that of another motion on the way, such as a group's turning. Values that rest on it are this path's, and a better path may lie lower."]}}], "rates": {"about": "Rates are by transition-state theory, from each named method's energies on r²SCAN+rVV10's structures, with a value for each temperature. The spread is the range of the methods' logarithms. rev-vdW-DF2 and optB88-vdW are close kin, so their agreement shows little. Gases are ideal, with their translation, rigid rotation, symmetry number and spin. Calculated vibrations are r²SCAN+rVV10's harmonic ones, of the whole molecule and of the surface's light atoms that it engages. A small imaginary one counts as real, and any under 50 cm⁻¹ is raised to that. Every site is taken to cover 0.2 nm², to match the calculated one, to ignore its neighbours and to trap each molecule that strikes it while it's empty. Desorption follows from that by detailed balance. “At once” marks a constant over kT/h, about 10¹³ s⁻¹, where this theory fails and no spread is given. A reaction's rate is how fast an unreacted site is converted for good, if that were its only reaction. A layer's group that leaves as a molecule counts as lost only once it's in the gas. The rate includes the wait for a molecule, so it can't exceed the collisions, and methods that all reach that limit may still differ on the barrier. Tunnelling, other conformers and a weakly bound molecule's free gliding are left out, so the spread isn't the whole error. These are single steps on an ideal face, and not rates of growth.", "celsius": [150, 250, 350, 450], "gas_pressure_Pa": 10, "log10_collisions_with_a_site_per_second": [5.3, 5.2, 5.2, 5.1], "reactions": [{"equation": "C₄H₁₀O₃P* + H₂ → BuPO₃H₂ + H*", "vibrations": "calculated", "log10_reverse_rate_constant_per_second": {"rev-vdW-DF2": [2.7, 4.7, 6.1, 7.1], "optB88-vdW": [2.4, 4.5, 5.9, 7.0]}, "desorption_of_its_by_product": {"log10_prefactor_per_second_at_250_C": 20.2, "arrhenius_activation_energy_eV_at_250_C": {"r²SCAN+rVV10": 1.89, "rev-vdW-DF2": 1.67, "optB88-vdW": 2.09}, "log10_rate_constant_per_second": {"r²SCAN+rVV10": [-2.3, 2.1, 7.0], "rev-vdW-DF2": [6.7, 8.5], "optB88-vdW": [-4.7, 0.0, 3.3, 5.6]}}, "log10_chance_that_a_colliding_molecule_reacts_before_it_leaves": {"rev-vdW-DF2": [-9.2, -6.4, -5.1, -4.5], "optB88-vdW": [-14.4, -10.5, -7.9, -6.1]}, "log10_rate_per_site_per_second": {"rev-vdW-DF2": [-3.9, -1.2, 0.7], "optB88-vdW": [-9.1, -5.3, -2.8, -0.9]}}]}, "notes_on_the_results": {"doubts": ["No bound state of the whole molecule was found."]}, "run_times": ["r²SCAN+rVV10 relaxation, with the learned potential PET-MAD choosing the steps, 6 runs (227 to 246 atoms): 322 to 3,151 s each on 16 vCPUs (AMD EPYC, Intel Xeon).", "a run of the DFT code that needed more memory, 16 runs (227 to 246 atoms): 946 to 4,469 s each on 16 vCPUs (AMD EPYC, Intel Xeon).", "r²SCAN+rVV10 single point, with a search for lower electronic states, 16 runs (227 to 246 atoms): 1,125 to 5,247 s each on 32 vCPUs (AMD EPYC, Intel Xeon).", "r²SCAN+rVV10 relaxation of a molecule in the DFT code, with the learned potential PET-MAD choosing the steps, 2 runs (2 to 19 atoms): 11 to 31 s each on 8 vCPUs (AMD EPYC).", "r²SCAN+rVV10 single point of a molecule in the DFT code, with a search for lower electronic states, 2 runs (2 to 19 atoms): 14 to 33 s each on 8 vCPUs (AMD EPYC).", "search for the step's paths with the learned potential PET-MAD and D3(BJ) (246 atoms): 11,461 s on 32 vCPUs (AMD EPYC).", "r²SCAN+rVV10 search for saddles and their ends in the DFT code, with the learned potential PET-MAD choosing the steps, 3 runs (246 atoms): 9,897 to 14,693 s each on 16 vCPUs (AMD EPYC, Intel Xeon).", "anneals by molecular dynamics, and relaxations with a learned potential, and not DFT (227 atoms): 49 s on one shared H100.", "rev-vdW-DF2 single point of a molecule in the DFT code, with a search for lower electronic states, 2 runs (2 to 19 atoms): 11 to 114 s each on 8 vCPUs (AMD EPYC, Intel Xeon).", "optB88-vdW single point of a molecule in the DFT code, with a search for lower electronic states, 2 runs (2 to 19 atoms): 9 to 115 s each on 8 vCPUs (AMD EPYC, Intel Xeon).", "RPBE single point of a molecule in the DFT code, with a search for lower electronic states, 2 runs (2 to 19 atoms): 6 to 73 s each on 8 vCPUs (AMD EPYC, Intel Xeon).", "rev-vdW-DF2 single point, with a search for lower electronic states (244 atoms): 5,726 s on 16 vCPUs (Intel Xeon).", "optB88-vdW single point, with a search for lower electronic states (244 atoms): 1,379 s on 16 vCPUs (AMD EPYC).", "RPBE single point, with a search for lower electronic states (244 atoms): 1,449 s on 16 vCPUs (Intel Xeon).", "rev-vdW-DF2 single points on 9 structures in the DFT code, with a search for lower electronic states (246 atoms): 37,572 s on 16 vCPUs (Intel Xeon).", "optB88-vdW single points on 9 structures in the DFT code, with a search for lower electronic states (246 atoms): 15,810 s on 16 vCPUs (Intel Xeon).", "RPBE single points on 9 structures in the DFT code, with a search for lower electronic states (246 atoms): 41,214 s on 16 vCPUs (Intel Xeon).", "r²SCAN+rVV10 force constants by finite differences in the DFT code, 11 runs (227 to 246 atoms): 2,041 to 23,571 s each on 16 vCPUs (AMD EPYC, Intel Xeon).", "r²SCAN+rVV10 force constants by finite differences in the DFT code, 2 runs (2 to 19 atoms): 23 to 569 s each on 8 vCPUs (AMD EPYC)."]}